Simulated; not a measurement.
{"formula": "TiAl", "space_group": "Pmma", "property": "magnetocrystalline anisotropy and orbital moments", "method": {"name": "r²SCAN with spin–orbit coupling, in the projected form, by second variation, summed by tetrahedra", "program": "dft", "known_error": "On 20 ferromagnetic metals in our tests, given their measured structures and orders, it had the measured easy direction for 16 and the anisotropy constant within a factor of two for 10, but another order can reverse its sign. r²SCAN has no unique form for spins that can tilt. On 60 random magnets with small cells, in the DFT code but with smearing, older PAW data and coarser k-meshes, the spin–orbit part in its multicollinear form, which we trust less, differed from the projected form's by a median of 21%, and had the other sign for 6. In the projected form, second variation came within 10% of self-consistent runs for 56 of the 58 of those that had both."}, "notes": ["The anisotropy is for 0 K, and includes the dipolar energy. We haven't tested the orbital moments against measurements.", "The remaining notes are on the crystal's structure and ground state.", "r²SCAN can give a metal moments that are too large, or that the real one lacks, and can choose the wrong order."], "caution": "The crystal's structure or ground state is in some doubt; see the notes after the results.", "structure": {"cell": {"a": 4.564, "b": 2.884, "c": 4.914}, "sites": [["Ti", "2e", 0.25, 0, 0.162], ["Al", "2f", 0.25, 0.5, 0.659]], "relaxed_in": "r²SCAN", "starting_structure": "a calculated one from the Open Quantum Materials Database"}, "values": {"anisotropy_constant_MJ_per_m3": 0.026, "anisotropy_energy_meV_per_magnetic_atom": 0.0053, "easy_axis": "a", "hard_axis": "b", "direction_is_clear_of_the_k_point_error": true, "orbital_moments_μB": {"spins along a": {"Ti": -0.008}, "spins along c": {"Ti": -0.011}}}, "ground_state": {"method": "r²SCAN", "program": "dft", "energy_above_hull_meV_per_atom": 27, "magnetic_order": "antiferromagnetic"}, "notes_on_the_results": {"notes": ["In the calculated order, spins are parallel out to 2.78 Å, and opposed in all of the Ti–Ti pairs at 2.88 Å and in all at 4.01 Å. The real crystal's pattern can be another.", "Spin–orbit coupling is added to the collinear state by second variation. In r²SCAN the spin moments within atomic spheres are Ti ±0.74 μB.", "The easiest direction is a. Spins along c cost 0.0053 meV per magnetic atom more, and along b, the hardest, 0.0153. The barrier between the first two is K = 0.0261 MJ/m³, to within about 0.0016 from the k-points and how they are summed.", "In meV per magnetic atom, the energy along c less that along a is made of +0.0022 from spin–orbit coupling in second variation with smearing, +0.0003 from removing the smearing and +0.0028 from the dipolar fields between the atoms (without a sample's shape). Half the change in each element's spin–orbit energy is Ti +0.0017, Al +0.0006. That splits what two elements cause together equally between them, and would add up to the first part if second order were exact.", "Orbital moments are means over a site's atoms, projected on orthogonalised (Löwdin) atomic orbitals, in second variation, and positive where parallel to the atom's spin.", "The dipolar part is summed over the spin density of the run without spin–orbit coupling. It leaves out each atom's field on itself, taking an atom to be all the points that lie nearest to it. With touching spheres as the atoms, it would be +0.0029 meV per magnetic atom, in place of +0.0028.", "In its projected form, r²SCAN sees the spin density only along the direction that is being tested, so a tilt of the spins away from that direction has no exchange field.", "The finest k-mesh has 3,136 points. The directions' energies are summed on it by tetrahedra, which have no smearing but converge more slowly with the k-mesh. The density, the spin and orbital moments and the elements' shares have a Gaussian smearing of 0.1 eV. The PAW data and the cutoff, of 396 eV, are the defaults of the DFT code.", "The remaining notes are on the crystal's structure and ground state.", "The crystal lies 27 meV per atom above another structure of this formula, one from the Materials Project in space group P4/mmm."]}, "run_times": {"this_property": ["r²SCAN single point (8 atoms, 392 k-points, spin-polarised): 10 s on 4 vCPUs (Intel Xeon).", "NumPy and SciPy, dipolar sum over the spin density: 2 s on 4 vCPUs (Intel Xeon).", "r²SCAN single point with force-theorem magnetic anisotropy, continued from the converged state (8 atoms, 392 k-points, 3,136-point k-mesh for the non-self-consistent bands, spin-polarised): 1.7 min on 4 vCPUs (Intel Xeon).", "Together these used 7.6 vCPU-minutes."]}}